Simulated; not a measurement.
{"formula": "Au2GeSb", "space_group": "R-3m", "property": "Mössbauer parameters", "of": {"nucleus": "121Sb"}, "method": {"name": "r²SCAN", "program": "dft", "known_error": "In our tests its isomer shifts missed 16 measured ones by 0.5 mm/s on average, and its quadrupole couplings missed 83 measured ones of various elements, three of them Sb's, by 10% in the median."}, "notes": ["The parameters are for atoms at rest. Velocities are for the γ ray of 37.13 keV. The coupling is eQVzz, for the ground level's tabulated quadrupole moment Q of −543 mb (Stone, IAEA, INDC(NDS)-0833, 2021).", "The isomer shift is against InSb, from the density at the nucleus by a straight line that is fitted to the measured shifts of 16 sites. In our tests that line put InSb itself at +0.47 mm/s, and not at zero. How well it ranks similar crystals hasn't been tested.", "Spin–orbit coupling is left out, which can move the gradients at and beside Au and Sb. In our tests it moved some heavy elements' by next to nothing, and Bi's in Bi₂Se₃ by over half."], "structure": {"cell": {"a": 3.955, "c": 18.704}, "sites": [["Au", "6c", 0, 0, 0.2588], ["Ge", "3a", 0, 0, 0], ["Sb", "3b", 0, 0, 0.5]], "relaxed_in": "r²SCAN", "starting_structure": "a calculated one from the Alexandria database"}, "values": {"sites": {"Sb": {"isomer_shift_mm_per_s": -2.63, "quadrupole_coupling_mm_per_s": 1.32, "Vzz_1e21_V_per_m2": -3.01, "asymmetry": 0, "Vzz_axis": "along c"}}}, "ground_state": {"method": "r²SCAN", "program": "dft", "energy_above_hull_meV_per_atom": 105, "magnetic_order": "none"}, "notes_on_the_results": {"notes": ["By Löwdin's projections, Sb's valence shell holds 1.87 s and 3.30 p electrons, of which the p orbital along the axis of Vzz holds 1.11 electrons, and the two across it 1.09 each on average. These counts move charge from anions to cations, so they compare only between sites with like neighbours, and to about 0.03 electron. In our tests an imbalance of under 0.2 electron followed the gradient poorly. In a few test crystals an s electron was worth about −19 mm/s of shift, and a p electron +1."]}, "run_times": {"this_property": ["r²SCAN single point with electric field gradients, 2 runs (4 atoms): 11 s (5,324 k-points) and 30 s (12,544 k-points) on 16 vCPUs (Intel Xeon).", "r²SCAN single point (4 atoms, 2,916 k-points): 38 s on 4 vCPUs (Intel Xeon).", "Together these used 13 vCPU-minutes."]}}